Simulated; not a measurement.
{"formula": "Sr2CuAu3As4", "space_group": "P-4m2", "property": "Mössbauer parameters", "of": {"nucleus": "197Au"}, "method": {"name": "r²SCAN", "program": "dft", "known_error": "Those of linear gold(I) were 11 to 38% too small, and those of square-planar gold(III) up to 1.9 mm/s off, most of all where the measured one is near zero."}, "notes": ["Spin–orbit coupling is left out, which can move the gradients at and beside Au. In our tests it moved some heavy elements' by next to nothing, and Bi's in Bi₂Se₃ by over half."], "values": {"sites": {"Au1": {"isomer_shift_mm_per_s": null, "quadrupole_splitting_mm_per_s": -0.33, "Vzz_1e21_V_per_m2": -3.12, "asymmetry": 0, "Vzz_axis": "along c"}, "Au2": {"isomer_shift_mm_per_s": null, "quadrupole_splitting_mm_per_s": -1.65, "Vzz_1e21_V_per_m2": -15.5, "asymmetry": 0.01, "Vzz_axis": "along c (towards a neighbouring As)"}}}, "structure": {"cell": {"a": 4.432, "c": 10.885}, "sites": [["Sr", "2g", 0, 0.5, 0.2414], ["Cu", "1a", 0, 0, 0], ["Au", "1b", 0.5, 0.5, 0], ["Au", "2g", 0, 0.5, 0.6398], ["As", "1c", 0.5, 0.5, 0.5], ["As", "1d", 0, 0, 0.5], ["As", "2g", 0, 0.5, 0.8719]], "relaxed_in": "r²SCAN", "starting_structure": "a calculated one from the Alexandria database"}, "ground_state": {"method": "r²SCAN", "program": "dft", "energy_above_hull_meV_per_atom": 97, "magnetic_order": "none"}, "notes_on_the_results": {"notes": ["The parameters are for atoms at rest. Velocities are for the γ ray of 77.3 keV. The splitting has the sign of eQVzz, for the ground level's tabulated quadrupole moment Q of +547 mb (Stone, IAEA, INDC(NDS)-0833, 2021). A site's number counts its element's sites in the structure's order.", "At Au1 the isomer shift comes out as +0.90 mm/s.", "At Au2 the isomer shift comes out as +2.24 mm/s.", "By Löwdin's projections in the DFT code, Au1's d orbitals hold 9.66 electrons, and dxy + dx²−y² − (dxz + dyz)/2 − dz² is +0.03, with z along the axis of Vzz; Au2's d orbitals hold 9.59 electrons, and dxy + dx²−y² − (dxz + dyz)/2 − dz² is +0.02, with z along the axis of Vzz. These counts move charge from anions to cations, so they compare only between sites with like neighbours, and to about 0.03 electron. A positive imbalance makes Vzz more positive, but uneven p orbitals, which aren't counted, often outweigh it.", "The isomer shift is against a source in Pt, from the density at the nucleus by a straight line that is fitted to the measured shifts of 12 sites. It misses those by nearly a fifth of their range, so the shift isn't given as a value."]}, "run_times": {"this_property": ["r²SCAN single point with electric field gradients (10 atoms, 1,960 k-points): 96 s on 4 vCPUs (Intel Xeon).", "r²SCAN single point with electric field gradients on a coarser k-mesh as a check (10 atoms, 800 k-points): 51 s on 4 vCPUs (Intel Xeon).", "r²SCAN single point (10 atoms, 384 k-points): 60 s on 4 vCPUs (Intel Xeon).", "Together these used 14 vCPU-minutes."]}}